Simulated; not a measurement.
{"formula": "Ba2NbWO6", "space_group": "Fm-3m", "property": "electric field gradients and quadrupole couplings", "method": {"name": "r²SCAN+U (U = 3 eV on W)", "program": "dft", "known_error": "In our tests on 74 crystals, none a known magnet or with a U, 83 quadrupole couplings lay typically 10% from the measured ones, but small ones can be far off, and in four salts with nearly degenerate d orbitals Fe's Mössbauer splittings were mostly 1.6 to 3 times too large."}, "notes": ["The gradients are for atoms at rest. Vzz is the tensor's principal value of largest size. A coupling is the size of eQVzz/h, for the isotope's tabulated quadrupole moment Q (Stone, IAEA, INDC(NDS)-0833, 2021).", "Spin–orbit coupling is left out, which can move the gradients at and beside W. In our tests it moved some heavy elements' by next to nothing, and Bi's in Bi₂Se₃ by over half.", "We haven't compared a gradient at W with measurement, so the known error doesn't cover it.", "The remaining notes are on the crystal's structure and ground state.", "The gap in r²SCAN+U may be too narrow, but a U on Mo or W can also open a gap in a crystal that is really a metal.", "The magnetic orders were compared without spin–orbit coupling, which is strong on W, and can change which is lowest.", "r²SCAN+U can choose the wrong magnetic order, or give one to a crystal that really has none."], "caution": "The crystal's structure or ground state is in some doubt; see the notes after the results.", "values": {"sites": {"Ba": {"Vzz_1e21_V_per_m2": -0.018, "asymmetry": 0.0, "isotope": "137Ba", "quadrupole_coupling_size_MHz": 0.103, "highest_NQR_line_MHz": 0.051}, "Nb": {"Vzz_1e21_V_per_m2": -0.25, "asymmetry": 0.0, "isotope": "93Nb", "quadrupole_coupling_size_MHz": 1.97, "highest_NQR_line_MHz": 0.328}, "W": {"Vzz_1e21_V_per_m2": -0.52, "asymmetry": 0.0}, "O": {"Vzz_1e21_V_per_m2": 3.2, "asymmetry": 0.13, "Vzz_axis": "along ⟨100⟩ (along its bonds to Nb and W)", "isotope": "17O", "quadrupole_coupling_size_MHz": 1.98, "highest_NQR_line_MHz": 0.591}}}, "structure": {"cell": {"a": 8.22}, "sites": [["Ba", "8c", 0.25, 0.25, 0.25], ["Nb", "4a", 0, 0, 0], ["W", "4b", 0.5, 0.5, 0.5], ["O", "24e", 0.2435, 0, 0]], "relaxed_in": "r²SCAN+U (U = 3 eV on W)", "starting_structure": "a calculated one from the Alexandria database"}, "ground_state": {"method": "r²SCAN+U", "program": "dft", "energy_above_hull_meV_per_atom": 30, "magnetic_order": "antiferromagnetic"}, "notes_on_the_results": {"notes": ["Among the atoms of O, Vzz lies along 3 different directions.", "By Löwdin's projections, O's p orbital along the axis of Vzz holds 1.61 electrons, and the two across it 1.68 each on average. These counts move charge from anions to cations, so they compare only between sites with like neighbours, and to about 0.03 electron. In our tests an imbalance of under 0.2 electron followed the gradient poorly.", "The gradients are those of the magnetic state, whose order, uneven filling of the orbitals or slight distortion can give a site a gradient or an asymmetry that the structure's symmetry forbids. Where it makes a site's atoms differ, the largest is given. Vzz runs from +3.07 to +3.20 at O. An NQR line leaves out the hyperfine field of that order, which would split it.", "The remaining notes are on the crystal's structure and ground state.", "The lowest calculated mixture of competing phases rests on the fitted energy of W, with which that metal's compounds are usually off by 0.1 eV for each of its atoms, and seldom by over 0.3. Alloys and other metal-rich compounds of W are left out in r²SCAN+U, and one of them might lower the mixture."]}, "run_times": {"this_property": ["r²SCAN+U single point with electric field gradients (20 atoms, 150 k-points, spin-polarised): 19 s on 16 vCPUs (AMD EPYC).", "r²SCAN+U single point (20 atoms, 150 k-points, spin-polarised): 27 s on 16 vCPUs (AMD EPYC).", "Together these used 12 vCPU-minutes."]}}